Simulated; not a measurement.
{"formula": "CsSbO3", "space_group": "R-3", "property": "effective masses", "method": {"name": "r²SCAN+rVV10 without spin–orbit coupling or phonons, as the bare bands' conductivity masses, averaged over each edge's carriers at 300 K", "program": "The DFT code and BoltzTraP2 26.3.1", "known_error": "We have no test on bands as narrow as its holes', whose masses depend strongly on the functional, and whose real carriers often hop as small polarons, while in our tests the electrons' masses of 12 semiconductors were 8% off HSE06's."}, "notes": ["A carrier's mass is the harmonic mean over directions.", "The distance to the next band is the least at one k-point, among the states within 0.1 eV of the edge.", "Coordinates of k are in the reciprocal axes of the conventional cell.", "The remaining notes are on the crystal's structure and ground state.", "The gap in r²SCAN+rVV10 is typically 20 to 30% too narrow, by our tests."], "caution": "The crystal's structure or ground state is in some doubt; see the notes after the results.", "values": {"electron_mass_mₑ": 0.45, "electron_masses_by_direction_mₑ": {"in the ab plane": 0.38, "along c": 0.71}, "electron_density_of_states_mass_mₑ": 0.45, "effective_density_of_conduction_states_at_300_K_per_cm3": 7.7e+18, "conduction_bottom_at": "Γ", "distance_to_the_next_conduction_band_eV": 2.69, "hole_mass_mₑ": 7.1, "hole_masses_by_direction_mₑ": {"in the ab plane": 6.7, "along c": 8.3}, "hole_density_of_states_mass_mₑ": 18, "effective_density_of_valence_states_at_300_K_per_cm3": 2e+21, "valence_top_at": "near k = (0.32, 0.19, 0.65)", "distance_to_the_next_valence_band_eV": 0.0}, "structure": {"cell": {"a": 5.462, "c": 21.493}, "sites": [["Cs", "6c", 0, 0, 0.13], ["Sb", "6c", 0, 0, 0.3339], ["O", "18f", -0.0015, 0.4093, 0.0535]], "relaxed_in": "r²SCAN+rVV10", "starting_structure": "a calculated one, made by putting other elements into a structure from the Materials Project or the Crystallography Open Database and relaxing it with the learned potential PET-OMat"}, "ground_state": {"method": "r²SCAN+rVV10", "program": "dft", "energy_above_hull_meV_per_atom": 0, "magnetic_order": "none"}, "notes_on_the_results": {"notes": ["The remaining notes are on the crystal's structure and ground state.", "The crystal's relaxation moved far from the starting structure.", "The crystal's strongest bonds, judged by their lengths, formed layers before its relaxation, and now form a three-dimensional network."]}, "run_times": {"this_property": ["r²SCAN+rVV10 single point with band energies, 3 runs (10 atoms, 81 k-points): from 4 s (bands at 1 k-point) to 12 s (bands at 56 k-points) on 4 vCPUs, summing to 21 s.", "r²SCAN+rVV10 single point with band energies, 4 runs (10 atoms, 81 k-points): from 8 s (bands at 320 k-points) to 21 s (bands at 267 k-points) on 16 vCPUs, summing to 64 s.", "BoltzTraP2, band interpolation and Boltzmann transport (10 atoms, 7 bands, 608 irreducible k-points): 43 s on 4 vCPUs (AMD EPYC).", "Together these used 21 vCPU-minutes."]}}